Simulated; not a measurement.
{"material": "amorphous Al₆₆Ta₂₀Hf₁₄ oxide", "family": "amorphous high-κ oxides", "design": {"base": "Al", "second": "Hf", "second_percent": 14, "third": "Ta", "third_percent": 20, "fourth": null, "fourth_percent": 0, "nitrogen": 0}, "nominal_atomic_percent": {"Al": 23.83, "Hf": 5.05, "O": 63.9, "Ta": 7.22}, "method": "One cell of this glass, which learned potentials quenched from the melt and DFT then relaxed. One cell's values scatter about the glass's. Springs kept the hot anions from pairing. So fast a quench leaves more disorder than a real glass has, and the composition may really crystallise or unmix. VASP then calculated the cells in r²SCAN+rVV10 at one k-point, without spin. A cell counts as relaxed if no force is over 0.15 eV/Å. A learned potential proposes how the ions follow a strain or a field, and directions in which it slides are pinned. That can leave one cell's modulus a fifth too high. The moduli are Voigt's averages, an upper bound. Neighbours are counted within 1.32 times the cation's usual distance to its three nearest anions, and their means are over the cations. The mean bond length averages each kind of bond's median. The formation energy is from the elements' crystals and molecules, whose runs had their own cutoff and k-meshes, with no correction. The electrons' responses are plain r²SCAN's. The spectrum is of independent electrons on a finer mesh, with the empty bands raised by HSE06's shift. Tauc's line is fitted where α is 30,000 to 200,000 per cm, and no gap is given where it ends well below the cells' lowest transitions. The index is at 633 nm, from ε∞ in a finite field, with that spectrum's dispersion.", "check_against_measurements": {"summary": "Against measurements on dense films and bulk glasses of oxides and oxynitrides, this method's mean error, and its root-mean-square error in a change, were: density 1% low and 5% (45 cases); Young's modulus 18% low and 21% (29 cases); index 1% high and 3% (34 cases); dielectric constant κ 3% low and 37% (76 cases); Tauc gap 13% low and 23% (31 cases, and 1 with no value). Over amorphous materials of all sorts, they were 1% high and 2% for 50 bond lengths, and 1% high and 13% for 53 coordination numbers. No formation energy or thermal conductivity was compared.", "properties": {"density": {"bar": "met", "least_change_taken_as_resolved": "12%"}, "Young's modulus": {"bar": "missed, with an error in a change of 21% (23% among films), against a bar of 11% and 64% for predicting no change", "least_change_taken_as_resolved": "26%"}, "refractive index": {"bar": "missed, with an error in a change of 4.1% among films, against a bar of 3.5% and 19% for predicting no change", "least_change_taken_as_resolved": "7%"}, "dielectric constant κ": {"bar": "missed, with an error in a change of 37% (45% among films), against a bar of 15% and 90% for predicting no change", "least_change_taken_as_resolved": "57%"}, "Tauc gap": {"bar": "missed, with an error in a change of 23%, against a bar of 9% and 39% for predicting no change", "least_change_taken_as_resolved": "26%"}, "mean bond length": {"bar": "missed, with an error in a change of 2.7% among films, against a bar of 2% and 22% for predicting no change", "least_change_taken_as_resolved": "4%"}, "mean coordination number": {"bar": "missed, with an error in a change of 13% (15% among films), against a bar of 10% and 69% for predicting no change", "least_change_taken_as_resolved": "17%"}}}, "atoms_in_the_cell": {"Al": 23, "Hf": 5, "O": 62, "Ta": 7}, "density_g_per_cm3": 5.914, "youngs_modulus_gpa": 180.303, "mean_coordination": 5.371, "mean_bond_length_angstrom": 1.924, "formation_energy_ev_per_atom": -3.267, "static_dielectric_constant": 13.936, "refractive_index": 1.912, "tauc_gap_ev": 4.932, "bulk_modulus_gpa": 145.413, "shear_modulus_gpa": 69.704, "electronic_dielectric_constant": 3.56, "hse06_gap_between_levels_at_gamma_ev": 4.84, "failures": [], "structure_from_the_learned_potential": {"cubic_cell_side_angstrom": 10.204, "positions_angstrom": {"Al": [[9.248, 8.336, 0.099], [9.109, 9.403, 7.007], [7.693, 6.299, 4.51], [5.807, 1.459, 2.867], [5.066, 7.141, 2.849], [2.846, 8.156, 4.09], [6.305, 9.418, 1.06], [6.283, 6.424, 7.325], [9.071, 2.316, 0.522], [5.073, 4.007, 1.486], [7.932, 3.449, 3.271], [1.94, 3.835, 1.102], [9.354, 5.207, 0.66], [2.555, 5.789, 8.821], [8.476, 0.229, 2.634], [0.648, 0.475, 4.904], [0.041, 8.102, 3.038], [7.858, 0.314, 9.128], [4.712, 0.76, 9.838], [2.992, 2.941, 3.599], [7.622, 1.482, 6.025], [5.205, 6.401, 0.26], [4.543, 8.415, 8.161]], "Hf": [[3.667, 0.578, 5.528], [9.195, 6.149, 7.834], [6.847, 3.485, 8.901], [1.578, 8.279, 7.337], [5.641, 3.543, 5.323]], "O": [[9.572, 1.77, 5.471], [5.804, 7.784, 1.305], [0.578, 9.966, 6.566], [3.444, 8.197, 2.327], [9.584, 0.711, 9.958], [1.897, 1.982, 4.854], [2.643, 4.171, 9.665], [8.258, 0.77, 7.499], [1.395, 7.008, 3.361], [4.457, 1.874, 3.964], [6.792, 10.158, 3.159], [1.991, 0.043, 1.398], [4.034, 6.748, 4.264], [6.917, 4.745, 4.229], [9.866, 7.752, 6.812], [0.787, 2.535, 0.603], [5.847, 0.575, 5.906], [3.789, 4.225, 4.586], [2.117, 9.75, 4.453], [8.732, 1.937, 2.256], [7.468, 1.861, 9.954], [2.845, 4.677, 7.352], [8.141, 9.34, 1.183], [1.427, 4.931, 5.154], [3.346, 7.062, 7.723], [6.86, 2.974, 6.887], [9.169, 6.821, 3.644], [8.924, 6.632, 9.975], [8.095, 9.534, 5.513], [7.352, 5.324, 8.248], [9.864, 9.779, 3.526], [0.986, 6.5, 8.485], [8.8, 3.877, 9.894], [9.784, 4.352, 7.166], [6.502, 7.501, 3.925], [6.166, 9.888, 9.43], [7.117, 2.237, 4.434], [3.867, 9.156, 9.822], [1.466, 2.419, 7.484], [8.852, 4.691, 2.257], [0.417, 8.176, 1.265], [5.176, 5.336, 6.389], [0.826, 5.303, 1.258], [4.886, 5.66, 1.96], [2.196, 7.4, 5.637], [2.952, 1.327, 9.364], [4.088, 2.443, 6.544], [5.625, 4.635, 10.105], [7.757, 6.567, 6.236], [5.199, 0.64, 1.356], [3.228, 6.669, 0.09], [1.329, 9.155, 9.293], [5.581, 7.095, 8.885], [9.461, 4.057, 4.446], [3.445, 9.612, 7.188], [5.726, 8.133, 6.726], [6.322, 3.064, 2.245], [1.521, 3.727, 2.92], [5.004, 2.374, 9.013], [4.475, 9.229, 4.445], [3.53, 3.198, 1.795], [8.641, 8.887, 8.734]], "Ta": [[2.501, 8.338, 0.722], [3.19, 2.909, 8.138], [1.291, 0.776, 10.104], [3.279, 5.769, 5.739], [6.294, 9.057, 5.163], [0.461, 3.299, 5.944], [0.4, 5.235, 3.337]]}}, "structure_relaxed_by_dft": {"cubic_cell_side_angstrom": 10.193, "positions_angstrom": {"Al": [[9.246, 8.336, 0.092], [9.102, 9.412, 6.998], [7.678, 6.293, 4.504], [5.803, 1.46, 2.869], [5.064, 7.13, 2.836], [2.854, 8.149, 4.093], [6.301, 9.421, 1.099], [6.263, 6.421, 7.318], [9.064, 2.309, 0.513], [5.072, 3.996, 1.475], [7.934, 3.438, 3.269], [1.939, 3.823, 1.105], [9.342, 5.2, 0.649], [2.55, 5.782, 8.811], [8.474, 0.233, 2.636], [0.652, 0.484, 4.895], [0.038, 8.09, 3.044], [7.84, 0.307, 9.13], [4.698, 0.753, 9.83], [2.992, 2.934, 3.589], [7.608, 1.444, 6.008], [5.204, 6.39, 0.259], [4.534, 8.413, 8.174]], "Hf": [[3.658, 0.585, 5.529], [9.18, 6.178, 7.829], [6.854, 3.479, 8.878], [1.58, 8.282, 7.332], [5.64, 3.515, 5.313]], "O": [[9.558, 1.761, 5.466], [5.798, 7.779, 1.301], [0.587, 9.97, 6.562], [3.449, 8.184, 2.335], [9.567, 0.705, 9.934], [1.896, 1.986, 4.848], [2.633, 4.168, 9.659], [8.247, 0.783, 7.508], [1.396, 6.998, 3.362], [4.449, 1.869, 3.961], [6.777, 10.134, 3.121], [1.993, 0.04, 1.4], [4.045, 6.739, 4.253], [6.927, 4.732, 4.232], [9.861, 7.763, 6.782], [0.782, 2.528, 0.599], [5.825, 0.574, 5.897], [3.789, 4.22, 4.565], [2.121, 9.741, 4.452], [8.736, 1.938, 2.257], [7.452, 1.86, 9.958], [2.878, 4.675, 7.356], [8.141, 9.34, 1.174], [1.422, 4.922, 5.156], [3.329, 7.072, 7.742], [6.851, 2.958, 6.869], [9.155, 6.811, 3.646], [8.913, 6.631, 9.969], [8.075, 9.601, 5.506], [7.349, 5.318, 8.218], [9.857, 9.767, 3.528], [0.976, 6.48, 8.466], [8.803, 3.872, 9.865], [9.76, 4.366, 7.153], [6.492, 7.49, 3.909], [6.152, 9.872, 9.433], [7.103, 2.209, 4.412], [3.844, 9.144, 9.816], [1.465, 2.409, 7.483], [8.846, 4.682, 2.246], [0.41, 8.164, 1.275], [5.174, 5.327, 6.374], [0.826, 5.297, 1.254], [4.883, 5.646, 1.955], [2.207, 7.394, 5.635], [2.952, 1.317, 9.354], [4.076, 2.453, 6.52], [5.623, 4.625, 10.081], [7.726, 6.62, 6.222], [5.18, 0.651, 1.36], [3.229, 6.654, 0.099], [1.3, 9.122, 9.297], [5.571, 7.08, 8.876], [9.457, 4.036, 4.434], [3.439, 9.611, 7.193], [5.692, 8.128, 6.727], [6.321, 3.065, 2.245], [1.517, 3.704, 2.912], [5.001, 2.362, 8.989], [4.476, 9.22, 4.454], [3.531, 3.188, 1.791], [8.627, 8.868, 8.711]], "Ta": [[2.485, 8.314, 0.734], [3.2, 2.903, 8.138], [1.287, 0.771, 10.087], [3.282, 5.753, 5.719], [6.286, 9.027, 5.167], [0.449, 3.29, 5.948], [0.4, 5.223, 3.321]]}}, "run_times": ["melt and quench on the learned potential PET-MAD-S 1.6 (with VASP's single points, to correct its pressure), 6 runs (97 to 102 atoms): 5,103 to 6,794 s each on 4 vCPUs (AMD EPYC).", "r²SCAN+rVV10 relaxation in VASP, 6 runs (97 to 102 atoms): 231 to 452 s each on 16 vCPUs (AMD EPYC, Intel Xeon).", "r²SCAN response to a field in VASP, 4 runs (97 atoms): 616 to 2,005 s each on 16 vCPUs (AMD EPYC, Intel Xeon).", "r²SCAN+rVV10 force constants in VASP, 4 runs (97 atoms): 525 to 729 s each on 16 vCPUs (AMD EPYC, Intel Xeon).", "r²SCAN+rVV10 elastic constants in VASP, 6 runs (97 to 102 atoms): 781 to 1,118 s each on 16 vCPUs (AMD EPYC, Intel Xeon).", "HSE06 levels in VASP, 4 runs (97 atoms): 99 to 174 s each on 16 vCPUs (AMD EPYC, Intel Xeon).", "r²SCAN optical spectrum in VASP, 4 runs (97 atoms): 490 to 691 s each on 16 vCPUs (AMD EPYC)."]}